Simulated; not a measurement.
{"property": "binding energies and charge levels of a defect pair", "host": "zinc-blende GaAs", "formula": "GaAs", "space_group": "F-43m", "defect": "N on a site of As next to O on a site of As", "symbol": "N_As–O_As", "method": "The defects' values and the gaps are calculated by DFT, and not measured. The main ones are the hybrid HSE06's, with r²SCAN's beside them where those were obtained. The program is the DFT code, a plane-wave PAW code, at 420 eV, with one mean-value k-point in each supercell. In every functional the cell is held at r²SCAN's lattice, and the host's sites and the distances between them are r²SCAN's. At each charge r²SCAN relaxed many starts in the small cell (sites, bonds made or broken, spins and random moves), and the best of those in the main cell. HSE06 then relaxed the best few at the charges that might be stable, with further starts where a carrier might settle on one atom. In the main cell the lowest states' energies add r²SCAN's change from that k-point to a 2×2×2 mesh. Charged cells have Kumagai and Oba's correction (Phys. Rev. B 89, 195205), by our own code, with the static permittivity. Band edges are the perfect crystal's in the same functional, a hybrid's from a coarse mesh plus r²SCAN's change to a fine one, and they aren't shifted to the measured gap. As a check of the size, r²SCAN's lowest structures were relaxed again in the large cell. There is no spin–orbit coupling, dispersion term or vibrational energy. Each run's spin is collinear and fixed. Open shells with no net spin were tried only on dangling bonds in a covalent crystal, or where some moments had turned over by themselves. Holes on separate anions were mostly tried only with parallel spins, so their net spin is undecided.", "known_error": "Against 60 measured levels of pairs, most of them in Si and none a deep one in an oxide, this method's HSE06 missed by 0.09 eV on average and by at most 0.42, so close levels or spins may be in the wrong order, and 14 of the 60 came out metastable or at or beyond a band's edge. Against 18 measured binding energies HSE06 missed by 0.21 eV on average and by at most 0.74, nearly always binding too strongly. Other functionals' values weren't checked against measurements. Levels in wide-gap oxides and nitrides are probably less sure, since they move with the share of exact exchange. The large cell moved about 95% of r²SCAN's levels and bindings by 0.09 eV or less, though it tends to move a layered host's further. Searching 61 defects again, with three times the random moves, found a lower state in HSE06 for 5 of them, by 0.2 to 0.5 eV, and at 7 of 183 stable charges.", "definitions": "The two parts are nearest neighbours of their kinds of site, and an interstitial lies beside its partner or on an atom beside it. A binding energy is the separate parts' energy less the pair's, so it's positive where they attract. At a fixed charge the parts share it in the cheapest way that their counted states allow, which may leave a hole (h⁺) or an electron (e⁻) to the crystal. At a given Fermi level each has its own stable charge, and electrons come and go at that level. A neutral defect is the lowest of its neutral state and its charged ones with their carriers given to the crystal, at the band's edge or self-trapped. Each charge has the lowest sites, shape and spin that were found for it, so a level may join states on unlike sites. Levels are thermodynamic. Stable charges, structures and unlabelled values are HSE06's. A level at or just beyond an edge is of a localised state, and may lie inside the real gap, above all where HSE06's is too narrow. Another functional's values are for the same charges, from its own valence band, and may lie outside its own gap. They're left out where no such state was obtained in it, or its lowest isn't counted. A state isn't counted if a carrier has over 30% of its weight spread on the far half of the atoms, so shallow, hydrogen-like levels are missing, and such a donor or acceptor shows as charged across the gap. Nor is one in which the host breaks down at an extreme charge, by joining its anions with more holes than the parts bring or by further atoms leaving their sites, though most that have a milder charge's shape do count, as do most pairs with v_O at +2. Such states weren't searched in full. A state's energy is its cell's less the perfect cell's, with its electrons exchanged at the valence band's top and no reservoir for its atoms. Its nearest atoms are in Å from its middle. An atom's moment is the spin in its share of the cell, which can be a neighbour's dangling bond's. A small v is a vacancy.", "notes_with_values_in_HSE06_unless_they_name_another_method": ["Some of these results are doubtful; see the notes after them."], "band_gap_eV": {"HSE06": 1.35, "r2SCAN": 0.96}, "binding_energies": {"at_fixed_charge": [{"reaction": "N_As(0) + O_As(+1) → N_As–O_As(+1)", "binding_eV": {"HSE06": 0.23, "r2SCAN": 0.22, "r2SCAN_in_the_large_cell": 0.22}}, {"reaction": "N_As(0) + O_As(-1) → N_As–O_As(-1)", "binding_eV": {"HSE06": 0.4, "r2SCAN": 0.39, "r2SCAN_in_the_large_cell": 0.37}}], "by_fermi_level_in_HSE06": [{"fermi_level": "the valence band's top", "reaction": "N_As(0) + O_As(+1) → N_As–O_As(+1)", "binding_eV": {"HSE06": 0.23}}, {"fermi_level": "mid-gap", "reaction": "N_As(0) + O_As(+1) → N_As–O_As(+1)", "binding_eV": {"HSE06": 0.23}}, {"fermi_level": "the conduction band's bottom", "reaction": "N_As(0) + O_As(-1) → N_As–O_As(-1)", "binding_eV": {"HSE06": 0.4}}], "between_neutral_defects_in_HSE06": {"binding_eV": {"HSE06": 0.36}, "with_their_carriers_in_the_crystal": []}, "further_apart_in_r2SCAN": {"charge": 1, "about": "Some pairings beyond nearest neighbours, on the nearest pair's kinds of site, each relaxed once at its spin, with no search. A negative energy means that it's bound more strongly.", "pairings": [{"sites_apart_Å": 5.67, "energy_above_the_nearest_pair_eV": {"r2SCAN": 0.16}}]}}, "stable_charges_in_HSE06": [1, -1], "charge_transition_levels": [{"transition": "(+1/-1)", "above_valence_band_eV": {"HSE06": 0.89, "r2SCAN": 0.64, "r2SCAN_in_the_large_cell": 0.65}, "below_conduction_band_in_HSE06_eV": 0.46}], "levels_of_metastable_charges_between": [{"transition": "(+1/0)", "above_valence_band_eV": {"HSE06": 0.92, "r2SCAN": 0.64, "r2SCAN_in_the_large_cell": 0.64}, "below_conduction_band_in_HSE06_eV": 0.43}, {"transition": "(0/-1)", "above_valence_band_eV": {"HSE06": 0.86, "r2SCAN": 0.65, "r2SCAN_in_the_large_cell": 0.66}, "below_conduction_band_in_HSE06_eV": 0.49}], "parts_alone": {"N_As": {"stable_charges_in_HSE06": [0], "charge_transition_levels": []}, "O_As": {"stable_charges_in_HSE06": [1, -1], "charge_transition_levels": [{"transition": "(+1/-1)", "above_valence_band_eV": {"HSE06": 0.97, "r2SCAN": 0.73, "r2SCAN_in_the_large_cell": 0.72}, "below_conduction_band_in_HSE06_eV": 0.38}], "levels_of_metastable_charges_between": [{"transition": "(+1/0)", "above_valence_band_eV": {"HSE06": 1.04, "r2SCAN": 0.76, "r2SCAN_in_the_large_cell": 0.76}, "below_conduction_band_in_HSE06_eV": 0.31}, {"transition": "(0/-1)", "above_valence_band_eV": {"HSE06": 0.9, "r2SCAN": 0.7, "r2SCAN_in_the_large_cell": 0.69}, "below_conduction_band_in_HSE06_eV": 0.44}]}}, "states": [{"method": "HSE06, with r²SCAN's change to the finer mesh in its energy", "charge": 1, "stable_for_fermi_levels_eV": [0.0, 0.89], "net_spin_μB": 0, "structure": "One N lies on a 4-fold site of As, with 4 Ga at 1.96 to 2.10 Å. One O lies 0.53 Å from a 4-fold site of As, with 3 Ga at 2.00 Å. Those two atoms are 4.57 Å apart.", "energy_eV": {"HSE06": 8766.262}, "of_which_Kumagai_Oba_correction_eV": -0.001, "nearest_atoms": ["N -1.61 1.61 0.16", "O 1.61 -1.61 -0.16", "Ga -0.65 0.65 1.57", "Ga 2.61 -2.61 1.24", "Ga 0.18 -2.59 -1.16", "Ga 2.59 -0.18 -1.16", "Ga -2.75 0.36 -1.05", "Ga -0.36 2.75 -1.05", "Ga -2.84 2.84 1.34"], "next_state_found": {"method": "HSE06, with r²SCAN's change to the finer mesh in its energy", "higher_by_eV": {"HSE06": 0.15}, "net_spin_μB": 0, "structure": "One O lies 0.72 Å from a 4-fold site of As, with 3 Ga at 2.01 Å. One N lies on a 4-fold site of As, with 4 Ga at 2.06 to 2.08 Å. Those two atoms are 3.35 Å apart."}}, {"method": "HSE06, with r²SCAN's change to the finer mesh in its energy", "charge": 0, "stable_for_fermi_levels_eV": null, "net_spin_μB": 1, "structure": "One N lies on a 4-fold site of As, with 4 Ga at 2.02 to 2.06 Å. One O lies 0.61 Å from a 4-fold site of As, with 3 Ga at 1.98 to 1.99 Å. Those two atoms are 4.71 Å apart. Its largest moments, in μB, are 0.41 on Ga.", "energy_eV": {"HSE06": 8767.181}, "of_which_Kumagai_Oba_correction_eV": 0}, {"method": "HSE06, with r²SCAN's change to the finer mesh in its energy", "charge": -1, "stable_for_fermi_levels_eV": [0.89, 1.35], "net_spin_μB": 0, "structure": "One Ga lies between the sites, with 1 O at 1.98 Å, 1 Ga at 2.51 Å and 2 As at 2.60 Å. One O lies 0.76 Å from a 4-fold site of As, with 3 Ga at 1.94 to 1.98 Å. One N lies 0.46 Å from a 4-fold site of As, with 3 Ga at 1.91 Å. A 4-fold site of Ga is empty, 1.38 Å from the Ga, 2.56 Å from the O and 2.91 Å from the N.", "energy_eV": {"HSE06": 8768.039}, "of_which_Kumagai_Oba_correction_eV": 0.174, "nearest_atoms": ["Ga -0.87 0.87 0.88", "O -1.01 1.00 -1.09", "N 1.78 -1.78 -0.74", "Ga 0.46 -2.76 -1.70", "Ga 2.76 -0.46 -1.71", "Ga 2.75 -2.75 0.59", "Ga -2.44 -0.01 -1.92", "Ga 0.01 2.44 -1.92", "As 1.32 1.33 2.21", "As -1.33 -1.32 2.21", "Ga -2.64 2.64 1.21", "As -1.14 -1.57 -3.25", "As 1.57 1.15 -3.25"], "next_state_found": {"method": "HSE06, with r²SCAN's change to the finer mesh in its energy", "higher_by_eV": {"HSE06": 0.1}, "net_spin_μB": 0, "structure": "One N lies on a 4-fold site of As, with 4 Ga at 1.98 to 2.19 Å. One O lies 0.74 Å from a 4-fold site of As, with 3 Ga at 1.95 to 1.99 Å. Those two atoms are 4.90 Å apart."}}, {"method": "HSE06, with r²SCAN's change to the finer mesh in its energy", "charge": -2, "stable_for_fermi_levels_eV": null, "net_spin_μB": 1, "structure": "One Ga lies between the sites, with 1 O at 2.14 Å, 3 Ga at 2.74 to 3.49 Å, 2 As at 2.75 to 2.88 Å and 1 N at 3.04 Å. One N lies 0.43 Å from a 4-fold site of As, with 3 Ga at 1.92 to 1.93 Å. One O lies 0.89 Å from a 4-fold site of As, with 3 Ga at 1.88 to 2.14 Å. A 4-fold site of Ga is empty, 1.01 Å from the Ga, 2.88 Å from the N and 2.83 Å from the O. Its largest moments, in μB, are 0.23 on Ga and 0.20 on Ga.", "energy_eV": {"HSE06": 8770.125}, "of_which_Kumagai_Oba_correction_eV": 0.512}], "search": {"charges_tried": [-3, -2, -1, 0, 1, 2, 3], "r2SCAN_relaxations_in_the_small_cell": 356, "r2SCAN_relaxations_in_the_main_cell": 33, "HSE06_relaxations": 14}, "host_crystal": {"lattice": "relaxed in r²SCAN", "primitive_cell_Å": ["2.8335 -2.8335 0.0000", "-2.8335 0.0000 -2.8333", "2.8335 2.8335 0.0000"], "atoms_Å": ["Ga 0.0000 0.0000 0.0000", "As 1.4167 -1.4167 -1.4167"], "static_permittivity_in_r2SCAN_xx_yy_zz": [13.6, 13.6, 13.6], "supercells": {"small": {"atoms": 64, "nearest_image_Å": 11.3}, "main": {"atoms": 216, "nearest_image_Å": 17.0, "matrix": [[3, 6, 3], [3, 0, 3], [3, 0, -3]], "k_point": [0.23, -0.23, -0.25]}, "large": {"atoms": 440, "nearest_image_Å": 23.7}}}, "notes_on_the_results": {"notes_with_values_in_HSE06_unless_they_name_another_method": ["N_As–O_As(-1) has more of the host's atoms off their sites than at +1, so its further carriers may be held by the rearranged host as much as by the defect.", "O_As(-1) has more of the host's atoms off their sites than at +1, so its further carriers may be held by the rearranged host as much as by the defect."]}, "run_times": ["search of many r²SCAN relaxations, four at a time, in the small cell, 10 runs (64 atoms): 1,237 to 2,152 s each on 16 vCPUs (AMD EPYC).", "r²SCAN relaxation, in the main cell: 72 s on 32 vCPUs (AMD EPYC).", "r²SCAN relaxation, in the main cell, 34 runs: 6 to 23 s each on one H100.", "HSE06 band edges, in the primitive cell (2 atoms): 15 s on 32 vCPUs (AMD EPYC).", "r²SCAN band edges, in the primitive cell, 2 runs (2 atoms): 6 to 25 s each on 32 vCPUs (AMD EPYC).", "HSE06 relaxation, in the main cell, 15 runs: 16 to 69 s each on one H100.", "r²SCAN single point, in the main cell on 2×2×2 k-points: 273 s on 32 vCPUs (AMD EPYC).", "r²SCAN single point, in the main cell on 2×2×2 k-points, 21 runs: 11 to 21 s each on one H100.", "r²SCAN single point, in the main cell, 9 runs: 5 to 8 s each on one H100.", "r²SCAN relaxation, in the large cell, 4 runs: 14 to 32 s each on one H100."]}